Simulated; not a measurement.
{"formula": "KAl(CO3)(OH)2", "space_group": "Cmcm", "property": "effective masses", "method": {"name": "r²SCAN without spin–orbit coupling or phonons, as the bare bands' conductivity masses, averaged over each edge's carriers at 300 K", "program": "The DFT code and BoltzTraP2 26.3.1", "known_error": "We have no test on bands as narrow as its holes', whose masses depend strongly on the functional, and whose real carriers often hop as small polarons, while in our tests the electrons' masses of 12 semiconductors were 8% off HSE06's."}, "notes": ["A carrier's mass is the harmonic mean over directions.", "The distance to the next band is the least at one k-point, among the states within 0.1 eV of the edge.", "The remaining notes are on the crystal's structure and ground state.", "The gap in r²SCAN is typically 20 to 30% too narrow, by our tests."], "values": {"electron_mass_mₑ": 0.63, "electron_masses_by_direction_mₑ": {"along b": 0.58, "along c": 0.58, "along a": 0.77}, "electron_density_of_states_mass_mₑ": 0.62, "effective_density_of_conduction_states_at_300_K_per_cm3": 1.2e+19, "conduction_bottom_at": "Γ", "distance_to_the_next_conduction_band_eV": 0.52, "hole_mass_mₑ": 5.0, "hole_masses_by_direction_mₑ": {"along b": 3.6, "along c": 4.3, "along a": 11}, "hole_density_of_states_mass_mₑ": 4.7, "effective_density_of_valence_states_at_300_K_per_cm3": 2.5e+20, "valence_top_at": "Γ", "distance_to_the_next_valence_band_eV": 0.08}, "structure": {"cell": {"a": 6.272, "b": 11.956, "c": 5.641}, "sites": [["K", "4c", 0, 0.3419, 0.25], ["Al", "4a", 0, 0, 0], ["H", "8g", 0.2127, 0.5803, 0.25], ["C", "4c", 0, 0.788, 0.25], ["O", "4c", 0, 0.6819, 0.25], ["O", "8f", 0, 0.1584, 0.5505], ["O", "8g", 0.1998, 0.0131, 0.25]], "relaxed_in": "r²SCAN", "starting_structure": "a calculated one from the Materials Project"}, "ground_state": {"method": "r²SCAN", "program": "dft", "energy_above_hull_meV_per_atom": 0, "magnetic_order": "none"}, "run_times": {"this_property": ["r²SCAN single point with band energies, 5 runs (20 atoms, 48 k-points): from 7 s (bands at 58 k-points) to 15 s (bands at 320 k-points) on 16 vCPUs (AMD EPYC), summing to 52 s.", "BoltzTraP2, band interpolation and Boltzmann transport (20 atoms, 5 bands, 277 irreducible k-points): 4 s on 4 vCPUs (Intel Xeon).", "Together these used 14 vCPU-minutes."]}}